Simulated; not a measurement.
{"formula": "LaAu3Al", "space_group": "P6_3/mmc", "property": "relaxed structure and formation energy", "method": {"name": "r²SCAN", "program": "our DFT code", "known_error": "On alloys and other crystals with few anions or none in our tests, it missed measured formation enthalpies by 0.05 eV per atom and volumes by 1.5% on average. Its competing phases and elements may have used any of our builds. Put on one zero, their energies agreed within 0.13 meV per atom in nine of ten, but about one magnetic run in fifty ended in another state."}, "notes": ["A learned potential took the relaxation's first steps, and DFT finished it. No distortion of lower symmetry was looked for, except any that an order of spins or orbitals brings, so the crystal may be unstable against one.", "The values with spin–orbit coupling rest on a further run, with no atom moved. All the others leave it out. In our tests on six compounds, our DFT code and VASP differed by 0.01 eV per atom on average in the coupling's effect on the formation energy.", "The hull is built from a list of measured and predicted phases of these elements, in the same method. Most of those were relaxed by a learned potential and then loosely by DFT, which in a few left the potential's cell as it was.", "In our tests the cohesive energies of 22 transition metals missed by 0.4 eV per atom on average, and a compound carries its elements' errors in proportion.", "The states at the Fermi level are averaged over about 0.1 eV.", "The formation energy is relative to double hcp La, fcc Au and fcc Al.", "Our list of phases has no other structure of this formula, so none was compared."], "caution": "Some of these results are doubtful; see the notes after them.", "values": {"formation_energy_eV_per_atom": -0.723, "energy_above_hull_meV_per_atom": 62, "cohesive_energy_eV_per_atom": 4.28, "band_gap_eV": 0.0, "states_at_fermi_level_per_eV_per_atom": 0.74, "unenhanced_sommerfeld_coefficient_mJ_per_K2_per_mol_of_atoms": 1.74, "density_g_per_cm3": 11.73, "volume_Å3_per_atom": 21.42, "magnetic_order": "none", "formation_energy_with_spin_orbit_eV_per_atom": -0.739, "band_gap_with_spin_orbit_eV": 0.0, "states_at_fermi_level_with_spin_orbit_per_eV_per_atom": 0.63, "dimensions_of_bonding": 3, "is_polar": false, "nearest_neighbours_Å": {"Au–Al": 2.6, "La–Au": 3.26}, "neighbours": {"La": "12 Au (6 at 3.26 and 6 at 3.32 Å) [anticuboctahedron]", "Au": "2 Al at 2.60 Å, 2 Au at 2.83 Å and 4 La (2 at 3.26 and 2 at 3.32 Å)", "Al": "6 Au at 2.60 Å and 2 Al at 2.82 Å"}, "lowest_mixture_of_other_formulas": [{"formula": "La2Au6Al3", "space_group": "R-3c", "share_of_atoms": 0.733, "formation_energy_eV_per_atom": -0.79, "structure_is_by_analogy": true}, {"formula": "LaAu3", "space_group": "P2_1/m", "share_of_atoms": 0.267, "formation_energy_eV_per_atom": -0.774, "structure_is_from": "our own calculations"}], "energy_above_that_mixture_meV_per_atom": 62}, "structure": {"cell": {"a": 6.62, "c": 5.645}, "sites": [["La", "2c", "1/3", "2/3", 0.25], ["Au", "6h", 0.809, 0.618, 0.25], ["Al", "2a", 0, 0, 0]], "relaxed_in": "r²SCAN", "before_relaxation": {"source": "a calculated one from the Alexandria database", "space_group": "P6_3/mmc", "cell": {"a": 6.667, "c": 5.681}, "sites": [["La", "2c", "1/3", "2/3", 0.25], ["Au", "6h", 0.8093, 0.6186, 0.25], ["Al", "2a", 0, 0, 0]]}}, "notes_on_the_results": {"notes": ["In a separate calculation of its elastic constants at 0 K, a strain lowered the structure's energy, so it came out mechanically unstable. These values are for it undistorted.", "The relaxed crystal is itself among the listed phases, one from Alexandria.", "No lower state came from starting with parallel or opposed spins."]}, "run_times": {"relaxation_and_ground_state": ["The learned potential PET-MAD, first guess at the structure, which DFT may not use (10 atoms): 12 s on 4 vCPUs (AMD EPYC).", "Our DFT code, r²SCAN single point, 10 runs (10 atoms): from 8 s (216 k-points, light settings) to 19 s (189 k-points, spin-polarised, light settings) on 4 vCPUs (AMD EPYC), summing to 2.1 min.", "Our DFT code, r²SCAN single point, 3 runs (20 atoms, spin-polarised, light settings): from 15 s (108 k-points) to 32 s (144 k-points) on 16 vCPUs (AMD EPYC), summing to 66 s.", "Our DFT code, r²SCAN relaxation, 2 runs (10 atoms): 8 s (576 k-points, 4 steps) and 11 s (252 k-points, 5 steps) on 16 vCPUs (AMD EPYC).", "Our DFT code, r²SCAN single point with band energies (10 atoms, 252 k-points, bands at 106 k-points): 9 s on 16 vCPUs (AMD EPYC).", "Our DFT code, r²SCAN single point with density of states (10 atoms, 5×5×5 k-mesh, 10×10×10 k-mesh for the density of states): 17 s on 4 vCPUs (AMD EPYC).", "Our DFT code, r²SCAN+SOC single point with density of states (10 atoms, 5×5×5 k-mesh, 10×10×10 k-mesh for the density of states): 17 s on 16 vCPUs (AMD EPYC).", "Together these used 40 vCPU-minutes."]}}